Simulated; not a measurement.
{"material": "NiSi on In₂AsP(110)", "family": "semiconductors under one contact", "design": {"semiconductor": "In2AsP", "face": "(110)", "contact": "NiSi"}, "name": "NiSi on In₂AsP(110)", "semiconductor": "In2AsP", "semiconductor_face": "(110)", "contact": "NiSi", "contact_structure": "MnP type", "contact_space_group": "Pnma", "spin": "none, so any magnetic order is left out", "terminating_element": null, "segregated_element": null, "method": "Periodic cells of alternating semiconductor and contact, each with two interfaces and its own orientation of the contact, which takes the strain. The learned potential PET-MAD chose each cell's endings and arrangement. Our DFT code then relaxed all but the semiconductor's middle in r²SCAN (PAW, 480 eV). A barrier joins r²SCAN's Fermi level to the bulk's HSE06 band edges through the electrostatic potential in that middle, with spin–orbit coupling in the valence edge. It and the interface energy are means of the cell's two interfaces. The interface energy is against the bulk semiconductor and the strained contact, whose strain energy is the learned potential's, at the chemical potentials given, which are in the middle of any range that is left free, and against the pure element for any added atoms. That with no reservoir has each cell at the potentials that favour it least, of those that the two crystals allow with the difference between the two mixed elements held as given. A relaxation has settled once its forces are under 0.12 eV/Å and the next step promises under 0.03 eV, or once they are under 0.35 eV/Å and two steps have gained under 0.03 eV.", "check_against_measurements": {"summary": "The calculated electron barriers were compared with 84 published values, for cleanly laid metals and a few silicides on 16 semiconductors, and their difference between two semiconductors under one contact was 0.42 eV off (root mean square), or 0.38 eV without two partly finished cases. Diamond, SiC, GaN and ZnO were then set aside, as their barriers had been 0.6 to 1.2 eV off in separate checks of changing the contact, and on the other eleven it was 0.30 eV off, against 0.58 eV for predicting none, with barriers that were 0.16 eV too low on average, and nearly 0.4 eV on ZnS, ZnTe and CdTe. The difference between two contacts on one III–V crystal was worse than predicting none, and so was that between two nitrides or other such compounds on Si or Ge. On Ge, counting a later comparison, six of the seven contacts that were calculated under 0.35 eV measure 0.49 to 0.60. The ordered alloys, InAs, GaSb, AlSb, AlP, BP, BAs, BeTe, CdSe, the polar faces of CdS, compound contacts on any of these but Si and Ge, hole barriers, interface energies and the effect of changing the face are unchecked.", "properties": {"electron barrier": {"bar": "missed, with an error in a change of 0.42 eV, against a bar of 0.40 and 1.50 for predicting no change, once two partly finished cases are counted", "least_change_taken_as_resolved": "0.45 eV"}}, "failed": {"a barrier's change between two contacts on one III–V crystal": "an error in a change of 0.22 eV, against a bar of 0.40 and 0.17 for predicting no change", "a barrier's change between two nitrides or other such compounds on Si or Ge": "an error in a change of 0.36 eV, against a bar of 0.40 and 0.26 for predicting no change"}}, "notes": ["arsenic's chemical potential is against its layers as r²SCAN relaxed them, which lie much further apart than in grey arsenic", "every interface is clean and at 0 K; the search lets the outer 3 to 4 Å of each crystal mix, which for a reactive metal can take up most or all of the contact, as that may be only 11 Å thick", "the search is short and can miss the lowest arrangement, and the barriers have no image lowering or band bending", "the k-mesh is shifted to leave out the zone's centre, so states at a band's very edge aren't sampled; a negative barrier means that the Fermi level lies in the band, and its size is rough", "VASP supplied the band edges' small steps from the k-mesh to the true extrema, and the spin–orbit shift", "the two mixed elements' chemical potentials differ as the energies of formation of InAs and InP do, or as nearly as the contact allows", "In₂AsP is an ordered crystal, which stands for the alloy with equal parts"], "caution": "Some of these results are doubtful; see the notes after them.", "electron_barrier_eV": -0.13, "hole_barrier_eV": 0.88, "hse06_band_gap_eV": 0.75, "interface_energy_J_per_m2": 1.17, "interface_energy_with_no_reservoir_J_per_m2": 1.45, "values_are": "means over the cells", "cells_without_a_result": 0, "barrier_standard_error_eV": 0.1, "barrier_standard_error_is": "from the 0.14 eV by which such a contact's cells usually scatter", "chemical_potentials_against_the_elements_eV": {"In": -0.37, "As": -0.39, "P": -0.37, "Ni": -0.48, "Si": -0.48}, "cells": [{"contact_face": "(001)", "contact_strains_percent": [3.6, -4.0], "area_angstrom2": 51.0, "formula": "As14In29Ni30P14Si24", "electron_barrier_eV": -0.07, "hole_barrier_eV": 0.82, "interface_energy_J_per_m2": 1.09, "k_mesh": [4, 4, 1], "largest_force_eV_per_angstrom": 0.061, "relaxation_settled": true, "thickest_mixed_layer_angstrom": 0.0, "contact_atoms": 54, "contact_atoms_over_3.6_angstrom_from_the_semiconductors": 30, "structure_from_the_learned_potential": {"lattice_angstrom": [[0.0, 6.001, 0.0], [-8.496, 0.0, 0.0], [-2.243, 2.985, 42.35]], "species": ["Ni", "Ni", "Ni", "Si", "Si", "Si", "Si", "Si", "Si", "Ni", "Ni", "Ni", "Ni", "Ni", "Ni", "As", "In", "As", "In", "In", "P", "In", "P", "As", "In", "As", "In", "In", "P", "In", "P", "As", "As", "In", "In", "In", "P", "In", "P", "As", "As", "In", "In", "In", "P", "In", "P", "As", "As", "In", "In", "In", "P", "In", "P", "In", "As", "In", "As", "In", "P", "P", "In", "In", "As", "As", "In", "In", "In", "In", "P", "P", "Ni", "Ni", "Ni", "Ni", "Ni", "Ni", "Si", "Si", "Si", "Si", "Si", "Si", "Ni", "Ni", "Ni", "Ni", "Ni", "Ni", "Si", "Si", "Si", "Si", "Si", "Si", "Ni", "Ni", "Ni", "Ni", "Ni", "Ni", "Si", "Si", "Si", "Si", "Si", "Si", "Ni", "Ni", "Ni"], "cartesian_positions_angstrom": [[-4.439, 5.576, -17.997], [-7.278, 3.644, -17.997], [-1.583, 1.617, -17.944], [-3.872, 1.819, -17.456], [-6.706, 5.819, -17.387], [-1.04, 3.832, -17.336], [-6.341, 2.294, -16.526], [-3.58, 4.24, -16.291], [-0.613, 0.453, -16.216], [-2.93, 0.47, -15.94], [-5.836, 4.461, -15.744], [0.014, 2.636, -15.7], [-1.559, 4.567, -15.283], [-4.48, 2.365, -15.302], [-7.018, 0.583, -15.256], [-4.688, 0.116, -14.442], [-2.092, 2.272, -14.159], [-8.089, 4.821, -14.089], [-6.481, 2.717, -13.652], [-4.26, 0.096, -11.739], [-2.063, 1.438, -11.718], [-8.457, 5.976, -11.66], [-6.398, 1.501, -11.442], [-4.222, 4.49, -9.646], [-2.115, 2.915, -9.599], [-0.014, 4.473, -9.523], [-6.366, 2.998, -9.409], [-4.223, 0.02, -7.458], [-2.135, 1.509, -7.452], [-0.021, 0.063, -7.415], [-6.356, 1.462, -7.388], [-4.248, 4.501, -5.309], [-8.496, 4.501, -5.309], [-6.372, 2.953, -5.309], [-2.124, 2.953, -5.309], [-4.248, 0.047, -3.186], [-6.372, 1.5, -3.186], [-8.496, 0.047, -3.186], [-2.124, 1.5, -3.186], [-4.248, 4.501, -1.062], [-8.496, 4.501, -1.062], [-6.372, 2.953, -1.062], [-2.124, 2.953, -1.062], [-4.248, 0.047, 1.062], [-6.372, 1.5, 1.062], [-8.496, 0.047, 1.062], [-2.124, 1.5, 1.062], [-4.248, 4.501, 3.186], [-8.496, 4.501, 3.186], [-6.372, 2.953, 3.186], [-2.124, 2.953, 3.186], [-4.248, 0.047, 5.309], [-6.372, 1.5, 5.309], [-8.496, 0.047, 5.309], [-2.124, 1.5, 5.309], [-2.107, 2.957, 7.404], [-4.248, 4.478, 7.415], [-6.391, 2.957, 7.438], [-8.496, 4.521, 7.473], [-4.275, 0.078, 9.481], [-2.129, 1.49, 9.507], [-6.378, 1.511, 9.591], [-8.482, 0.065, 9.614], [-2.139, 3.052, 11.537], [-4.314, 4.507, 11.574], [-8.423, 4.452, 11.74], [-6.354, 2.816, 11.815], [-1.732, 1.392, 13.737], [-4.534, 5.808, 13.839], [-8.424, 5.076, 14.304], [-6.165, 1.837, 14.305], [-2.989, 3.432, 14.908], [-8.067, 1.502, 15.407], [-5.15, 3.522, 15.428], [-2.37, 5.491, 15.464], [-6.444, 5.634, 15.886], [-3.72, 1.552, 16.007], [-1.06, 3.426, 16.06], [-7.206, 3.404, 16.429], [-1.478, 1.232, 16.661], [-4.305, 5.288, 16.668], [-7.508, 0.806, 17.52], [-4.731, 2.83, 17.582], [-1.864, 4.811, 17.635], [-8.087, 4.592, 18.172], [-5.258, 0.628, 18.183], [-2.433, 2.581, 18.228], [-6.694, 2.602, 18.766], [-3.844, 4.593, 18.836], [-0.978, 0.59, 18.834], [-0.464, 2.828, 19.379], [-6.133, 4.829, 19.374], [-3.298, 0.826, 19.407], [-0.061, 5.261, 20.397], [-5.755, 1.295, 20.378], [-2.902, 3.264, 20.414], [-2.364, 5.505, 20.974], [-8.041, 1.493, 20.955], [-5.182, 3.519, 20.971], [-0.939, 3.511, 21.597], [-6.599, 5.505, 21.586], [-3.797, 1.506, 21.612], [-7.139, 3.248, 22.143], [-4.313, 5.276, 22.193], [-1.514, 1.295, 22.172], [-1.89, 4.827, 23.18], [-7.542, 0.82, 23.157], [-4.713, 2.834, 23.205], [-8.092, 4.582, 23.682], [-5.243, 0.6, 23.76], [-2.436, 2.606, 23.799]]}, "structure_relaxed_in_r2scan": {"lattice_angstrom": [[0.0, 6.001, 0.0], [-8.496, 0.0, 0.0], [-2.243, 2.98, 42.341]], "species": ["Ni", "Ni", "Ni", "Si", "Si", "Si", "Si", "Si", "Si", "Ni", "Ni", "Ni", "Ni", "Ni", "Ni", "As", "In", "As", "In", "In", "P", "In", "P", "As", "In", "As", "In", "In", "P", "In", "P", "As", "As", "In", "In", "In", "P", "In", "P", "As", "As", "In", "In", "In", "P", "In", "P", "As", "As", "In", "In", "In", "P", "In", "P", "In", "As", "In", "As", "In", "P", "P", "In", "In", "As", "As", "In", "In", "In", "In", "P", "P", "Ni", "Ni", "Ni", "Ni", "Ni", "Ni", "Si", "Si", "Si", "Si", "Si", "Si", "Ni", "Ni", "Ni", "Ni", "Ni", "Ni", "Si", "Si", "Si", "Si", "Si", "Si", "Ni", "Ni", "Ni", "Ni", "Ni", "Ni", "Si", "Si", "Si", "Si", "Si", "Si", "Ni", "Ni", "Ni"], "cartesian_positions_angstrom": [[-4.416, 5.57, -18.013], [-7.253, 3.666, -17.977], [-1.57, 1.618, -17.925], [-3.884, 1.821, -17.449], [-6.702, 5.867, -17.4], [-1.044, 3.856, -17.325], [-6.32, 2.28, -16.546], [-3.563, 4.218, -16.315], [-0.599, 0.465, -16.184], [-2.916, 0.471, -15.958], [-5.817, 4.475, -15.824], [0.018, 2.65, -15.722], [-1.558, 4.583, -15.264], [-4.488, 2.347, -15.286], [-6.988, 0.598, -15.242], [-4.664, 0.079, -14.472], [-2.124, 2.308, -14.157], [-8.089, 4.862, -14.065], [-6.476, 2.731, -13.643], [-4.28, 0.103, -11.767], [-2.081, 1.438, -11.714], [-8.486, 5.974, -11.649], [-6.424, 1.487, -11.431], [-4.238, 4.491, -9.654], [-2.13, 2.914, -9.607], [-0.021, 4.466, -9.515], [-6.373, 2.984, -9.41], [-4.226, 0.011, -7.475], [-2.14, 1.508, -7.444], [-0.024, 0.062, -7.428], [-6.358, 1.458, -7.374], [-4.248, 4.501, -5.309], [-8.496, 4.501, -5.309], [-6.372, 2.953, -5.309], [-2.124, 2.953, -5.309], [-4.248, 0.047, -3.186], [-6.372, 1.5, -3.186], [-8.496, 0.047, -3.186], [-2.124, 1.5, -3.186], [-4.248, 4.501, -1.062], [-8.496, 4.501, -1.062], [-6.372, 2.953, -1.062], [-2.124, 2.953, -1.062], [-4.248, 0.047, 1.062], [-6.372, 1.5, 1.062], [-8.496, 0.047, 1.062], [-2.124, 1.5, 1.062], [-4.248, 4.501, 3.186], [-8.496, 4.501, 3.186], [-6.372, 2.953, 3.186], [-2.124, 2.953, 3.186], [-4.248, 0.047, 5.309], [-6.372, 1.5, 5.309], [-8.496, 0.047, 5.309], [-2.124, 1.5, 5.309], [-2.11, 2.956, 7.412], [-4.251, 4.478, 7.405], [-6.392, 2.957, 7.445], [-8.5, 4.52, 7.467], [-4.279, 0.047, 9.503], [-2.138, 1.476, 9.498], [-6.378, 1.499, 9.576], [-8.484, 0.058, 9.624], [-2.137, 3.029, 11.538], [-4.332, 4.485, 11.591], [-8.434, 4.46, 11.752], [-6.371, 2.797, 11.813], [-1.769, 1.394, 13.759], [-4.513, 5.806, 13.858], [-8.407, 5.072, 14.329], [-6.208, 1.853, 14.318], [-2.996, 3.454, 14.955], [-8.099, 1.508, 15.4], [-5.154, 3.519, 15.424], [-2.365, 5.509, 15.475], [-6.441, 5.661, 15.892], [-3.714, 1.558, 16.053], [-1.063, 3.427, 16.079], [-7.201, 3.402, 16.418], [-1.469, 1.218, 16.693], [-4.306, 5.271, 16.676], [-7.504, 0.827, 17.52], [-4.737, 2.855, 17.59], [-1.868, 4.821, 17.64], [-8.07, 4.592, 18.169], [-5.23, 0.636, 18.185], [-2.426, 2.583, 18.239], [-6.682, 2.588, 18.79], [-3.833, 4.586, 18.873], [-0.971, 0.593, 18.864], [-0.46, 2.851, 19.384], [-6.133, 4.852, 19.374], [-3.294, 0.842, 19.424], [-0.042, 5.244, 20.388], [-5.742, 1.286, 20.387], [-2.886, 3.255, 20.437], [-2.349, 5.52, 20.966], [-8.049, 1.493, 20.927], [-5.171, 3.528, 20.947], [-0.931, 3.525, 21.613], [-6.602, 5.51, 21.588], [-3.797, 1.502, 21.639], [-7.121, 3.231, 22.122], [-4.296, 5.259, 22.192], [-1.499, 1.298, 22.179], [-1.883, 4.847, 23.183], [-7.54, 0.84, 23.134], [-4.714, 2.851, 23.196], [-8.075, 4.582, 23.629], [-5.229, 0.588, 23.736], [-2.438, 2.597, 23.79]]}}, {"contact_face": "(101)", "contact_strains_percent": [3.6, -2.7], "area_angstrom2": 76.5, "formula": "As21In39Ni49P18Si48", "electron_barrier_eV": -0.18, "hole_barrier_eV": 0.93, "interface_energy_J_per_m2": 1.25, "rough_electron_barriers_at_the_semiconductors_upper_and_lower_faces_from_the_field_in_its_middle_eV": [-0.24, -0.12], "k_mesh": [4, 4, 1], "largest_force_eV_per_angstrom": 0.064, "relaxation_settled": true, "thickest_mixed_layer_angstrom": 0.0, "contact_atoms": 97, "contact_atoms_over_3.6_angstrom_from_the_semiconductors": 66, "structure_from_the_learned_potential": {"lattice_angstrom": [[4.248, 6.001, 0.0], [-8.496, 6.001, 0.0], [3.358, 1.678, 42.688]], "species": ["Ni", "Ni", "Ni", "Si", "Ni", "Ni", "Ni", "Si", "Si", "Si", "Si", "Si", "Si", "Si", "Si", "Ni", "Si", "Si", "Si", "Ni", "Ni", "Ni", "Ni", "Ni", "Ni", "As", "In", "As", "In", "In", "As", "In", "In", "P", "P", "In", "P", "As", "As", "In", "As", "In", "In", "In", "P", "In", "P", "P", "In", "As", "As", "As", "In", "In", "In", "In", "P", "In", "P", "In", "P", "As", "As", "As", "In", "In", "In", "In", "P", "In", "P", "In", "P", "As", "As", "As", "In", "In", "In", "In", "P", "In", "P", "In", "P", "In", "As", "In", "As", "In", "As", "P", "In", "P", "In", "P", "In", "As", "In", "In", "In", "As", "As", "Ni", "Ni", "Ni", "Ni", "Ni", "Ni", "Si", "Si", "Si", "Si", "Si", "Si", "Si", "Si", "Si", "Si", "Si", "Si", "Ni", "Ni", "Ni", "Ni", "Ni", "Ni", "Ni", "Ni", "Ni", "Ni", "Ni", "Ni", "Si", "Si", "Si", "Si", "Si", "Si", "Si", "Si", "Si", "Si", "Si", "Si", "Ni", "Ni", "Ni", "Ni", "Ni", "Ni", "Ni", "Ni", "Ni", "Ni", "Ni", "Ni", "Si", "Si", "Si", "Si", "Si", "Si", "Si", "Si", "Si", "Si", "Si", "Si", "Ni", "Ni", "Ni", "Ni", "Ni", "Ni"], "cartesian_positions_angstrom": [[-1.335, 9.34, -18.096], [1.499, 7.264, -18.07], [-4.198, 11.326, -17.988], [-2.67, 7.452, -18.021], [-4.96, 7.209, -18.016], [-2.122, 5.206, -18.032], [0.705, 3.239, -17.997], [-5.482, 9.441, -17.865], [0.143, 5.465, -17.9], [-1.537, 3.041, -17.253], [-4.285, 5.033, -17.143], [-7.171, 7.158, -17.11], [0.22, 8.492, -16.509], [-2.63, 10.448, -16.375], [2.896, 6.48, -16.337], [-2.017, 8.277, -16.006], [1.327, 4.188, -15.988], [-1.616, 6.151, -15.977], [-4.214, 8.03, -15.948], [-4.986, 10.19, -15.77], [0.648, 6.334, -15.795], [-5.495, 6.23, -15.698], [-2.656, 4.184, -15.611], [-0.132, 2.537, -15.573], [-7.928, 6.145, -15.246], [-0.489, 4.694, -14.306], [-2.309, 1.964, -14.15], [-4.344, 4.936, -14.101], [-6.396, 8.157, -14.115], [-1.945, 9.064, -13.599], [-4.183, 10.481, -13.59], [-4.186, 6.119, -11.744], [-0.04, 5.934, -11.705], [2.05, 7.44, -11.669], [-2.035, 7.505, -11.596], [-0.004, 0.118, -11.584], [-6.346, 7.533, -11.639], [-4.236, 4.559, -9.609], [-0.009, 4.419, -9.583], [-2.186, 2.948, -9.554], [-4.21, 10.519, -9.506], [-6.316, 8.98, -9.534], [-2.08, 8.983, -9.496], [-0.007, 6.027, -7.447], [2.11, 7.49, -7.448], [-4.239, 6.055, -7.43], [-6.36, 7.508, -7.436], [-2.109, 7.494, -7.422], [0.007, 0.073, -7.399], [-4.248, 4.501, -5.309], [-4.248, 10.502, -5.309], [0.0, 4.501, -5.309], [-2.124, 8.954, -5.309], [-6.372, 8.954, -5.309], [-2.124, 2.953, -5.309], [-4.248, 6.048, -3.186], [-2.124, 7.501, -3.186], [0.0, 0.047, -3.186], [-6.372, 7.501, -3.186], [0.0, 6.048, -3.186], [-2.124, 1.5, -3.186], [-4.248, 4.501, -1.062], [-4.248, 10.502, -1.062], [0.0, 4.501, -1.062], [-2.124, 8.954, -1.062], [-6.372, 8.954, -1.062], [-2.124, 2.953, -1.062], [-4.248, 6.048, 1.062], [-2.124, 7.501, 1.062], [0.0, 0.047, 1.062], [-6.372, 7.501, 1.062], [0.0, 6.048, 1.062], [-2.124, 1.5, 1.062], [-4.248, 4.501, 3.186], [-4.248, 10.502, 3.186], [0.0, 4.501, 3.186], [-2.124, 8.954, 3.186], [-6.372, 8.954, 3.186], [-2.124, 2.953, 3.186], [-4.248, 6.048, 5.309], [-2.124, 7.501, 5.309], [0.0, 0.047, 5.309], [-6.372, 7.501, 5.309], [0.0, 6.048, 5.309], [-2.124, 1.5, 5.309], [-6.316, 9.027, 7.38], [-0.038, 4.406, 7.408], [-2.135, 8.955, 7.408], [-4.272, 4.482, 7.409], [-2.186, 2.9, 7.432], [-4.195, 10.583, 7.533], [-2.157, 7.394, 9.442], [-4.328, 6.079, 9.47], [2.05, 7.343, 9.497], [-0.091, 5.883, 9.538], [-6.313, 7.715, 9.576], [0.085, 0.164, 9.679], [-4.521, 4.529, 11.516], [-2.705, 2.607, 11.626], [-1.989, 8.522, 11.708], [-5.753, 8.864, 11.818], [-0.051, 5.163, 12.234], [-4.075, 11.49, 12.313], [2.273, 5.204, 13.455], [-3.62, 9.382, 13.47], [-0.533, 7.197, 13.508], [-1.293, 3.368, 13.603], [-7.024, 7.173, 13.646], [-4.234, 5.224, 13.699], [-2.034, 5.545, 13.782], [0.926, 3.364, 13.807], [-4.709, 7.377, 13.793], [-0.8, 1.137, 14.173], [-3.552, 3.015, 14.275], [-6.465, 5.045, 14.338], [-1.909, 8.477, 14.855], [1.022, 6.476, 14.996], [-4.761, 10.511, 15.081], [-6.41, 8.056, 15.705], [-0.75, 4.127, 15.709], [-3.594, 6.083, 15.761], [-4.129, 8.335, 15.813], [1.536, 4.308, 15.823], [-1.286, 6.34, 15.831], [-4.891, 4.199, 15.868], [-7.766, 6.256, 15.903], [-2.02, 2.263, 15.89], [-2.551, 4.531, 17.224], [-5.4, 6.536, 17.221], [0.274, 2.542, 17.219], [-1.902, 8.478, 17.215], [-4.741, 10.477, 17.314], [0.944, 6.463, 17.27], [0.388, 8.687, 17.36], [-2.45, 10.697, 17.364], [3.216, 6.711, 17.407], [-1.306, 6.317, 18.093], [-4.131, 8.306, 18.088], [1.521, 4.3, 18.106], [-3.854, 5.707, 18.726], [-6.687, 7.708, 18.723], [-1.024, 3.707, 18.726], [-1.31, 9.305, 19.358], [-4.126, 11.313, 19.412], [1.527, 7.313, 19.394], [-3.279, 3.534, 19.509], [-6.095, 5.53, 19.51], [-0.434, 1.537, 19.522], [-2.602, 7.482, 19.595], [-5.422, 9.471, 19.602], [0.228, 5.483, 19.6], [-0.297, 7.753, 20.907], [-3.114, 9.739, 20.913], [2.548, 5.739, 20.903], [-3.87, 5.699, 21.004], [-6.694, 7.684, 20.991], [-1.042, 3.689, 20.99], [-1.592, 5.917, 21.12], [-4.412, 7.917, 21.138], [1.243, 3.904, 21.095], [-3.288, 3.526, 21.788], [-6.121, 5.515, 21.778], [-0.436, 1.503, 21.781], [-1.59, 8.914, 22.417], [-4.407, 10.916, 22.411], [1.246, 6.916, 22.388], [-3.288, 6.554, 23.163], [-6.099, 8.508, 23.128], [-0.433, 4.514, 23.124], [-0.98, 6.743, 23.239], [-3.841, 8.761, 23.283], [1.846, 4.747, 23.198], [-4.594, 4.71, 23.292], [-7.406, 6.677, 23.302], [-1.724, 2.672, 23.264]]}, "structure_relaxed_in_r2scan": {"lattice_angstrom": [[4.248, 6.001, 0.0], [-8.496, 6.001, 0.0], [3.365, 1.716, 42.69]], "species": ["Ni", "Ni", "Ni", "Si", "Ni", "Ni", "Ni", "Si", "Si", "Si", "Si", "Si", "Si", "Si", "Si", "Ni", "Si", "Si", "Si", "Ni", "Ni", "Ni", "Ni", "Ni", "Ni", "As", "In", "As", "In", "In", "As", "In", "In", "P", "P", "In", "P", "As", "As", "In", "As", "In", "In", "In", "P", "In", "P", "P", "In", "As", "As", "As", "In", "In", "In", "In", "P", "In", "P", "In", "P", "As", "As", "As", "In", "In", "In", "In", "P", "In", "P", "In", "P", "As", "As", "As", "In", "In", "In", "In", "P", "In", "P", "In", "P", "In", "As", "In", "As", "In", "As", "P", "In", "P", "In", "P", "In", "As", "In", "In", "In", "As", "As", "Ni", "Ni", "Ni", "Ni", "Ni", "Ni", "Si", "Si", "Si", "Si", "Si", "Si", "Si", "Si", "Si", "Si", "Si", "Si", "Ni", "Ni", "Ni", "Ni", "Ni", "Ni", "Ni", "Ni", "Ni", "Ni", "Ni", "Ni", "Si", "Si", "Si", "Si", "Si", "Si", "Si", "Si", "Si", "Si", "Si", "Si", "Ni", "Ni", "Ni", "Ni", "Ni", "Ni", "Ni", "Ni", "Ni", "Ni", "Ni", "Ni", "Si", "Si", "Si", "Si", "Si", "Si", "Si", "Si", "Si", "Si", "Si", "Si", "Ni", "Ni", "Ni", "Ni", "Ni", "Ni"], "cartesian_positions_angstrom": [[-1.325, 9.333, -18.08], [1.486, 7.256, -18.058], [-4.173, 11.325, -18.004], [-2.645, 7.441, -18.005], [-4.94, 7.214, -18.022], [-2.131, 5.186, -18.051], [0.712, 3.234, -17.999], [-5.463, 9.45, -17.859], [0.134, 5.47, -17.892], [-1.536, 3.023, -17.224], [-4.294, 5.044, -17.158], [-7.167, 7.147, -17.111], [0.253, 8.504, -16.468], [-2.599, 10.464, -16.372], [2.893, 6.475, -16.298], [-1.996, 8.28, -15.992], [1.334, 4.216, -16.005], [-1.62, 6.147, -16.007], [-4.189, 8.038, -15.939], [-4.973, 10.196, -15.783], [0.622, 6.35, -15.758], [-5.485, 6.252, -15.725], [-2.673, 4.224, -15.611], [-0.06, 2.529, -15.594], [-7.92, 6.146, -15.22], [-0.489, 4.65, -14.313], [-2.265, 1.981, -14.172], [-4.368, 4.946, -14.124], [-6.36, 8.154, -14.116], [-2.008, 9.073, -13.609], [-4.248, 10.477, -13.558], [-4.202, 6.128, -11.758], [-0.05, 5.918, -11.745], [2.021, 7.452, -11.682], [-2.045, 7.503, -11.592], [-0.029, 0.134, -11.598], [-6.366, 7.533, -11.629], [-4.243, 4.562, -9.613], [-0.013, 4.422, -9.589], [-2.191, 2.949, -9.567], [-4.205, 10.524, -9.516], [-6.315, 8.986, -9.537], [-2.08, 8.972, -9.505], [-0.006, 6.021, -7.467], [2.11, 7.493, -7.443], [-4.241, 6.051, -7.444], [-6.358, 7.513, -7.425], [-2.109, 7.496, -7.409], [0.01, 0.064, -7.417], [-4.248, 4.501, -5.309], [-4.248, 10.502, -5.309], [0.0, 4.501, -5.309], [-2.124, 8.954, -5.309], [-6.372, 8.954, -5.309], [-2.124, 2.953, -5.309], [-4.248, 6.048, -3.186], [-2.124, 7.501, -3.186], [0.0, 0.047, -3.186], [-6.372, 7.501, -3.186], [0.0, 6.048, -3.186], [-2.124, 1.5, -3.186], [-4.248, 4.501, -1.062], [-4.248, 10.502, -1.062], [0.0, 4.501, -1.062], [-2.124, 8.954, -1.062], [-6.372, 8.954, -1.062], [-2.124, 2.953, -1.062], [-4.248, 6.048, 1.062], [-2.124, 7.501, 1.062], [0.0, 0.047, 1.062], [-6.372, 7.501, 1.062], [0.0, 6.048, 1.062], [-2.124, 1.5, 1.062], [-4.248, 4.501, 3.186], [-4.248, 10.502, 3.186], [0.0, 4.501, 3.186], [-2.124, 8.954, 3.186], [-6.372, 8.954, 3.186], [-2.124, 2.953, 3.186], [-4.248, 6.048, 5.309], [-2.124, 7.501, 5.309], [0.0, 0.047, 5.309], [-6.372, 7.501, 5.309], [0.0, 6.048, 5.309], [-2.124, 1.5, 5.309], [-6.323, 9.033, 7.393], [-0.048, 4.415, 7.403], [-2.134, 8.952, 7.422], [-4.275, 4.492, 7.408], [-2.193, 2.897, 7.453], [-4.195, 10.588, 7.527], [-2.158, 7.402, 9.451], [-4.332, 6.091, 9.483], [2.053, 7.332, 9.495], [-0.095, 5.887, 9.554], [-6.319, 7.724, 9.588], [0.091, 0.155, 9.703], [-4.497, 4.518, 11.498], [-2.714, 2.556, 11.648], [-1.961, 8.528, 11.738], [-5.766, 8.873, 11.833], [-0.05, 5.18, 12.235], [-4.068, 11.466, 12.319], [2.243, 5.184, 13.436], [-3.628, 9.362, 13.479], [-0.541, 7.181, 13.52], [-1.285, 3.345, 13.583], [-7.043, 7.162, 13.623], [-4.23, 5.222, 13.692], [-2.027, 5.513, 13.777], [0.925, 3.359, 13.819], [-4.725, 7.368, 13.769], [-0.827, 1.13, 14.123], [-3.549, 3.018, 14.256], [-6.466, 5.033, 14.312], [-1.9, 8.48, 14.843], [1.025, 6.486, 14.99], [-4.783, 10.494, 15.06], [-6.423, 8.048, 15.693], [-0.758, 4.123, 15.694], [-3.61, 6.07, 15.735], [-4.136, 8.32, 15.796], [1.532, 4.307, 15.828], [-1.308, 6.337, 15.825], [-4.899, 4.196, 15.861], [-7.785, 6.251, 15.867], [-2.019, 2.267, 15.889], [-2.559, 4.539, 17.214], [-5.412, 6.529, 17.204], [0.264, 2.531, 17.212], [-1.903, 8.48, 17.209], [-4.737, 10.465, 17.294], [0.931, 6.452, 17.264], [0.392, 8.692, 17.35], [-2.45, 10.701, 17.37], [3.21, 6.704, 17.392], [-1.31, 6.315, 18.086], [-4.144, 8.303, 18.077], [1.516, 4.292, 18.101], [-3.858, 5.72, 18.723], [-6.678, 7.718, 18.72], [-1.02, 3.717, 18.713], [-1.31, 9.316, 19.35], [-4.126, 11.312, 19.392], [1.528, 7.317, 19.38], [-3.278, 3.541, 19.499], [-6.097, 5.535, 19.52], [-0.428, 1.536, 19.514], [-2.598, 7.498, 19.582], [-5.425, 9.483, 19.604], [0.231, 5.491, 19.601], [-0.297, 7.765, 20.906], [-3.115, 9.757, 20.924], [2.558, 5.75, 20.891], [-3.862, 5.711, 20.995], [-6.69, 7.692, 20.991], [-1.032, 3.705, 20.973], [-1.587, 5.932, 21.125], [-4.407, 7.932, 21.138], [1.256, 3.922, 21.118], [-3.28, 3.536, 21.777], [-6.108, 5.532, 21.791], [-0.442, 1.518, 21.775], [-1.571, 8.94, 22.417], [-4.4, 10.954, 22.417], [1.264, 6.938, 22.38], [-3.276, 6.577, 23.153], [-6.098, 8.536, 23.142], [-0.42, 4.539, 23.116], [-0.974, 6.768, 23.235], [-3.829, 8.799, 23.268], [1.861, 4.775, 23.21], [-4.57, 4.733, 23.304], [-7.401, 6.71, 23.309], [-1.711, 2.712, 23.258]]}}], "notes_on_the_results": {"notes": ["at electron barriers under 0.10 eV the Fermi level is inside r²SCAN's own conduction band, whose electrons may hold the barrier up", "the search could add or remove atoms at the chemical potentials given, as if from a reservoir, and the interface energy includes what that gained; had the two crystals been their only source, with pure elements left over or the alloy's proportions shifted, the same cells would give 1.45 J/m², or less if those elements reacted in turn"]}, "run_times": ["structure search with the learned potential PET-MAD, 2 runs (111 to 175 atoms): 796 to 880 s each on 16 vCPUs (AMD EPYC).", "r²SCAN relaxation in our DFT code, 2 runs (111 to 175 atoms): 96 to 221 s each on 16 vCPUs (AMD EPYC).", "r²SCAN single point in our DFT code (111 atoms): 435 s on 16 vCPUs (AMD EPYC).", "r²SCAN single point in our DFT code (175 atoms): 206 s on 60 vCPUs (Intel Xeon)."]}